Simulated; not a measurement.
{"material": "P4/mmm TiAl(110) on P-3m1 HfTe₂(0001)", "family": "joints between two conductors", "design": {"substrate": "HfTe2", "film": "TiAl", "fit": 1}, "method": "One abrupt interface between two stoichiometric slabs in vacuum, at 0 K, with the film strained to the substrate. Indices are on the axes of each space group's standard setting. Each crystal was relaxed beforehand in r²SCAN+rVV10 in VASP. The learned potential PET-MAD ranked its faces and endings, and with D3 chose the arrangement, and but for magnetic metals and some other magnets set the film's thinning and inner displacements and each slab's far face, which DFT holds as they are. r²SCAN+rVV10 in our DFT code (PAW, 480 eV, dipole correction) relaxed up to 6 Å on each side of the interface, and the same atoms of each slab alone, for up to three pairs of endings. The values are those of the pair with the highest work of separation less the cost of its two cuts, which is the potential's less what the bare slabs gain in DFT.", "check_against_measurements": {"summary": "The works were compared with published values for 30 pairs. The 6 pairs of solid elements, whose values rest on estimated surface energies, were 0.27 J/m² off (root mean square), but the 24 of a metal on a carbide, nitride or boride, mostly measured as liquid drops and then raised by 28% (the median by which the solid metals' calculated surface energies exceed their liquids' measured surface tensions), were 1.3 J/m² too high on average, and their differences hardly beat predicting none (1.15 against 1.26 J/m²). The work functions of 41 faces, nearly all of elements, were 0.31 eV off, and 0.11 eV too low on average. Works between other compounds, and the distance, are unchecked. About a fifth of the library was added after this comparison: most of its magnets, ordered alloys and semimetals, every crystal of over 24 atoms, and those with Pr, Nd or a noble gas.", "properties": {"work of separation": {"bar": "missed, with an error in a change of 1.18 J/m², against a bar of 0.45 and 1.44 for predicting no change", "least_change_taken_as_resolved": "1.45 J/m²"}, "contact potential": {"bar": "missed, with an error in a change of 0.41 eV, against a bar of 0.30 and 0.82 for predicting no change", "least_change_taken_as_resolved": "0.45 eV"}}}, "warnings": ["Nothing tests how far the two crystals would react in time, or whether this interface could be grown. Other faces, endings or oxygen contents can give very different values."], "caution": "Some of these results are doubtful; see the notes after them.", "substrate": {"formula": "HfTe2", "space_group": "P-3m1", "lattice_lengths_A": [3.964, 3.964, 6.768], "face": "(0001)", "cells_in_the_ending": 1, "outer_planes_before_relaxing": "Te, Hf at 1.7 Å", "on_the_relaxed_bare_face": "each element's outermost atom lies at a depth of 0.0 Å for Te and 1.8 Å for Hf", "bare_work_function_eV": 4.85}, "film": {"formula": "TiAl", "space_group": "P4/mmm", "lattice_lengths_A": [2.806, 2.806, 4.061], "face": "(110)", "cells_in_the_ending": 1, "outer_planes_before_relaxing": "TiAl, TiAl at 2.0 Å", "on_the_relaxed_bare_face": "each element's outermost atom lies at a depth of 0.0 Å for Al and 0.0 Å for Ti", "note": "The lattice lengths are the unstrained crystal's, and the bare levels the strained film's.", "bare_work_function_eV": 4.19}, "fit": "5 cells of TiAl(110) on 6 of HfTe₂(0001), with [1-10] along [11-20], in 81.7 Å² and 96 atoms; the film is strained by +1.4% and −0.1% in the plane and −0.6% along its normal", "values": {"work_of_separation_J_per_m2": 0.92, "shortest_distance_across_A": 2.77, "contact_potential_eV": -0.67}, "standard_errors": {}, "definitions": {"work_of_separation_J_per_m2": "The energy to part the interface into two relaxed slabs, with the film still strained.", "shortest_distance_across_A": "The shortest distance between an atom of the substrate and one of the film.", "contact_potential_eV": "The film's work function less the substrate's, on the bare faces that join."}, "search": ["the learned potential PET-MAD, with D3's dispersion, relaxed 32 placings, and has a work of separation of 1.14 J/m² for this one", "HfTe₂ ends, before relaxing and in one cell of its face, in Te, Hf at 1.7 Å", "TiAl ends, before relaxing and in one cell of its face, in TiAl, TiAl at 2.0 Å", "TiAl's (110) is (100) on the fcc-like axes that are often used for it"], "other_endings": [], "bonding": "shortest distance across 2.77 Å (Ti–Te, the film's atom first); contacts within 1.17 times their covalent radii and 0.7 Å of both atoms' shortest: Ti–Te 12.2 per nm² at 2.77–3.48 Å, Al–Te 2.4 per nm² at 2.78–2.87 Å", "structure": {"cell_A": [[3.964, 0.0, 0.0], [0.0, 20.598, 0.0], [0.0, 0.0, 35.84]], "symbols": "Te Hf Te Te Hf Te Te Hf Te Te Hf Te Te Hf Te Te Hf Te Te Hf Te Te Hf Te Te Hf Te Te Hf Te Te Hf Te Te Hf Te Ti Al Ti Al Ti Al Ti Al Ti Al Ti Al Ti Al Ti Al Ti Al Ti Al Ti Al Ti Al Ti Al Ti Al Ti Al Ti Al Ti Al Ti Al Ti Al Ti Al Ti Al Ti Al Ti Al Ti Al Ti Al Ti Al Ti Al Ti Al Ti Al Ti Al", "substrate_atoms": 36, "positions_from_the_learned_potential_A": [[1.98, 1.14, 6.61], [3.96, 20.59, 8.37], [3.96, 2.29, 10.11], [1.98, 1.14, 13.38], [3.96, 0.19, 15.21], [3.96, 2.35, 17.1], [3.96, 4.57, 6.61], [1.98, 3.42, 8.37], [1.98, 5.72, 10.11], [3.96, 4.48, 13.39], [1.97, 3.36, 15.12], [1.97, 5.69, 16.88], [1.98, 8.01, 6.61], [3.96, 6.86, 8.37], [3.96, 9.15, 10.11], [1.97, 7.95, 13.33], [3.95, 6.79, 15.04], [3.95, 9.11, 16.79], [3.96, 11.44, 6.61], [1.98, 10.29, 8.37], [1.98, 12.59, 10.11], [3.95, 11.48, 13.39], [1.97, 10.24, 15.02], [1.97, 12.48, 17.01], [1.98, 14.87, 6.61], [3.96, 13.72, 8.37], [3.96, 16.02, 10.11], [1.97, 14.91, 13.51], [3.95, 13.68, 15.21], [3.95, 16.1, 16.82], [3.96, 18.31, 6.61], [1.98, 17.16, 8.37], [1.98, 19.45, 10.11], [3.96, 18.48, 13.42], [1.97, 17.32, 15.06], [1.97, 19.56, 16.98], [1.98, 16.68, 29.22], [3.96, 14.62, 29.23], [0.0, 16.68, 27.27], [1.98, 14.62, 27.3], [1.98, 16.68, 25.32], [0.0, 14.62, 25.32], [0.0, 16.69, 23.4], [1.98, 14.61, 23.39], [1.98, 16.67, 21.48], [3.96, 14.59, 21.45], [3.96, 16.61, 19.53], [1.98, 14.63, 19.62], [1.98, 12.56, 29.22], [3.96, 10.5, 29.23], [0.0, 12.56, 27.27], [1.98, 10.5, 27.3], [1.98, 12.56, 25.32], [0.0, 10.5, 25.32], [3.96, 12.56, 23.41], [1.98, 10.51, 23.38], [1.98, 12.57, 21.46], [3.96, 10.54, 21.43], [3.96, 12.6, 19.36], [1.98, 10.53, 19.6], [1.98, 8.44, 29.22], [3.96, 6.38, 29.23], [0.0, 8.44, 27.27], [1.98, 6.38, 27.3], [1.98, 8.44, 25.32], [0.0, 6.38, 25.32], [0.0, 8.44, 23.39], [1.98, 6.36, 23.35], [1.98, 8.47, 21.45], [3.96, 6.36, 21.41], [3.96, 8.52, 19.51], [1.98, 6.44, 19.61], [1.98, 4.32, 29.22], [3.96, 2.26, 29.23], [0.0, 4.32, 27.27], [1.98, 2.26, 27.3], [1.98, 4.32, 25.32], [0.0, 2.26, 25.32], [0.0, 4.31, 23.36], [1.98, 2.25, 23.32], [1.98, 4.29, 21.33], [3.96, 2.24, 21.33], [0.0, 4.36, 19.29], [1.98, 2.24, 19.52], [1.98, 0.2, 29.22], [3.96, 18.74, 29.23], [0.0, 0.2, 27.27], [1.98, 18.74, 27.3], [1.98, 0.2, 25.32], [0.0, 18.74, 25.32], [0.0, 0.22, 23.37], [1.98, 18.77, 23.35], [1.98, 0.21, 21.33], [3.96, 18.77, 21.4], [3.96, 0.11, 19.15], [1.98, 18.65, 19.62]], "relaxed_positions_A": [[1.98, 1.14, 6.61], [3.96, 20.59, 8.37], [3.96, 2.29, 10.11], [1.97, 1.12, 13.39], [3.95, 0.14, 15.21], [3.95, 2.36, 17.09], [3.96, 4.57, 6.61], [1.98, 3.42, 8.37], [1.98, 5.72, 10.11], [3.95, 4.49, 13.37], [1.97, 3.36, 15.09], [1.97, 5.72, 16.8], [1.98, 8.01, 6.61], [3.96, 6.86, 8.37], [3.96, 9.15, 10.11], [1.97, 7.98, 13.28], [3.95, 6.83, 14.98], [3.95, 9.1, 16.79], [3.96, 11.44, 6.61], [1.98, 10.29, 8.37], [1.98, 12.59, 10.11], [3.95, 11.48, 13.39], [1.97, 10.25, 15.02], [1.97, 12.5, 17.0], [1.98, 14.87, 6.61], [3.96, 13.72, 8.37], [3.96, 16.02, 10.11], [1.97, 14.9, 13.48], [3.95, 13.73, 15.2], [3.95, 16.11, 16.85], [3.96, 18.31, 6.61], [1.98, 17.16, 8.37], [1.98, 19.45, 10.11], [3.95, 18.44, 13.39], [1.97, 17.3, 15.07], [1.97, 19.53, 16.98], [1.98, 16.68, 29.24], [3.96, 14.62, 29.25], [-0.0, 16.68, 27.29], [1.98, 14.62, 27.32], [1.98, 16.68, 25.34], [-0.0, 14.62, 25.34], [-0.0, 16.7, 23.41], [1.98, 14.61, 23.4], [1.98, 16.66, 21.49], [3.96, 14.59, 21.44], [3.96, 16.59, 19.57], [1.98, 14.63, 19.59], [1.98, 12.56, 29.24], [3.96, 10.5, 29.25], [-0.0, 12.56, 27.29], [1.98, 10.5, 27.32], [1.98, 12.56, 25.34], [-0.0, 10.5, 25.34], [3.96, 12.56, 23.42], [1.98, 10.51, 23.39], [1.98, 12.57, 21.48], [3.96, 10.55, 21.41], [3.96, 12.62, 19.39], [1.98, 10.55, 19.56], [1.98, 8.44, 29.24], [3.96, 6.38, 29.25], [-0.0, 8.44, 27.29], [1.98, 6.38, 27.32], [1.98, 8.44, 25.34], [-0.0, 6.38, 25.34], [-0.0, 8.43, 23.38], [1.98, 6.36, 23.33], [1.98, 8.51, 21.45], [3.96, 6.37, 21.37], [3.96, 8.53, 19.53], [1.98, 6.46, 19.57], [1.98, 4.32, 29.24], [3.96, 2.26, 29.25], [-0.0, 4.32, 27.29], [1.98, 2.26, 27.32], [1.98, 4.32, 25.34], [-0.0, 2.26, 25.34], [-0.0, 4.32, 23.35], [1.98, 2.26, 23.34], [1.98, 4.25, 21.32], [3.96, 2.24, 21.31], [-0.0, 4.36, 19.32], [1.98, 2.23, 19.47], [1.98, 0.21, 29.24], [3.96, 18.74, 29.25], [-0.0, 0.2, 27.29], [1.98, 18.74, 27.32], [1.98, 0.21, 25.34], [-0.0, 18.74, 25.34], [-0.0, 0.21, 23.37], [1.98, 18.77, 23.35], [1.98, 0.23, 21.33], [3.96, 18.77, 21.38], [3.96, 0.1, 19.17], [1.98, 18.64, 19.6]], "largest_force_eV_per_A": 0.026}, "notes_on_the_results": {"warnings": ["HfTe₂ has few states at its Fermi level, which its faces, strain or doping can therefore move, and it's calculated without spin–orbit coupling."]}, "run_times": ["structure search with the learned potential PET-MAD and D3 (96 atoms): 116 s on 16 vCPUs (AMD EPYC).", "r²SCAN+rVV10 relaxation of a slab in our DFT code, 3 runs (36 to 96 atoms): 58 to 296 s each on 16 vCPUs (AMD EPYC).", "r²SCAN+rVV10 single point of a slab in our DFT code (96 atoms): 249 s on 60 vCPUs (AMD EPYC).", "r²SCAN+rVV10 single point of a slab in our DFT code, 2 runs (36 to 60 atoms): 125 to 156 s each on 16 vCPUs (AMD EPYC, Intel Xeon)."]}